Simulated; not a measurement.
{"formula": "NbPd6Au2", "space_group": "P4_2/mnm", "property": "orbital make-up of the electronic states", "method": {"name": "r²SCAN, with Löwdin's projections of the states", "program": "our DFT code", "known_error": "In our tests on 61 crystals, our DFT code and VASP agreed within 0.05 eV on a centre and 1 point on a share nine times in ten, but another choice of orbitals often changes a share by 10 to 60% of itself, and typically moves a centre by 0.1 eV, or by 0.3 for an early metal's d and 0.7 for a metal's p."}, "notes": ["Our DFT code projects the states on free atoms' orbitals, made orthogonal by Löwdin's method, and our own script averages over energy, so counts and shares are approximate.", "A shell's centre is the mean energy of the middle 80% of its filled states, over all its element's atoms, and its marks are the means around their 10% and 90% points. Its count includes its share of the bonds, so a formally empty shell has one too.", "Energies are from the Fermi level, and states are counted down to −12 eV, or −17 for Nb 4d. A shell may have gaps between its marks, so its centre is a mean and needn't be a level. Weight in a distant band can pull a mark far out, and the centre too.", "Densities of states are of both spins, and are converged to about 5%, except beside narrow peaks and in dips. Those at the Fermi level are averaged over about 0.1 eV, so beside a steep edge they take in its tail.", "The rest of the states lies in shells that aren't named, such as most elements' outer s, or in no orbital, as between the atoms. Most metals' empty p shells aren't projected on, so their neighbours' counts and shares take in part of that weight.", "These states are calculated without spin–orbit coupling, which would split Au 5d."], "structure": {"cell": {"a": 8.35, "c": 4.037}, "sites": [["Nb", "2a", 0, 0, 0], ["Pd", "4f", 0.3427, 0.3427, 0], ["Pd", "8i", 0.0041, 0.328, 0], ["Au", "4g", 0.3288, 0.6712, 0]], "relaxed_in": "r²SCAN", "starting_structure": "a calculated one from the Alexandria database"}, "values": {"filled_shells": {"Nb 4d": {"electrons_per_atom": 3.9, "centre_eV": -3.47, "lower_mark_eV": -6.0, "upper_mark_eV": -0.8}, "Pd 4d": {"electrons_per_atom": 9.3, "centre_eV": -2.76, "lower_mark_eV": -5.1, "upper_mark_eV": -1.0}, "Au 5d": {"electrons_per_atom": 9.6, "centre_eV": -4.77, "lower_mark_eV": -5.9, "upper_mark_eV": -1.9}}, "states_at_the_fermi_level_per_eV_per_atom": 0.44, "mean_states_per_eV_per_atom_in_ranges_from_the_fermi_level": {"−1.5 to 0 eV": 1.05, "−0.3 to 0 eV": 0.48, "0 to 0.3 eV": 0.36, "0 to 1.5 eV": 0.65}, "shares_at_the_fermi_level_percent": {"Pd 4d": 50, "Nb 4d": 21, "Au 5d": 7, "the rest": 22}, "states_at_the_fermi_level_per_eV_per_atom_of_its_element": {"Nb 4d": 0.81, "Pd 4d": 0.33, "Au 5d": 0.13}}, "ground_state": {"method": "r²SCAN", "program": "our DFT code", "energy_above_hull_meV_per_atom": 19, "magnetic_order": "none"}, "notes_on_the_results": {"notes": ["Within 1.5 eV of the Fermi level the density of states, per eV and atom and averaged over about 0.1 eV, is highest (2.03) at the lower end of that range. Within 1.5 eV of the Fermi level it is lowest (0.28) at +0.40 eV."]}, "run_times": {"this_property": ["Our DFT code, r²SCAN single point with density of states (18 atoms, 225 k-points, 1,024-point k-mesh for the density of states): 76 s on 16 vCPUs (Intel Xeon)."]}}